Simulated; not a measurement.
{"formula": "Ba3WO6", "space_group": "Fm-3m", "property": "elastic stiffness", "method": {"name": "r²SCAN, from the stresses under strains of about 1% with the atoms relaxed, at 0 K", "program": "dft", "known_error": "In our tests of r²SCAN on semiconductors and insulators without moments, the bulk modulus was typically 6% from the measured one (167 crystals), and the shear modulus 4%, mostly too high (57)."}, "notes": ["The constants are the independent ones, in Voigt's notation.", "The values leave out spin–orbit coupling.", "The remaining notes are on the crystal's structure and ground state.", "A real form can lie above another if it is made at high pressure or temperature. DFT can also misrank two forms, as r²SCAN puts rutile above anatase, and hcp Co above bcc.", "In a wide-gap oxide of Ti, V, Nb, Ta, Mo or W, the gap in r²SCAN is typically 0 to 15% below the measured edge of absorption, by our tests."], "structure": {"cell": {"a": 8.853}, "sites": [["Ba", "4a", 0, 0, 0], ["Ba", "8c", 0.25, 0.25, 0.25], ["W", "4b", 0.5, 0.5, 0.5], ["O", "24e", 0.2831, 0, 0]], "relaxed_in": "r²SCAN", "starting_structure": "a calculated one from the Materials Project"}, "values": {"bulk_modulus_GPa": null, "shear_modulus_GPa": null, "young_modulus_GPa": null, "poisson_ratio": null, "elastically_stable": false, "elastic_constants_GPa": {"C11": 221, "C12": 43.5, "C44": -41.7}, "density_g_per_cm3": 6.62}, "ground_state": {"method": "r²SCAN", "program": "dft", "energy_above_hull_meV_per_atom": 106, "magnetic_order": "none"}, "notes_on_the_results": {"notes": ["The crystal is mechanically unstable, and has no moduli: the strain ε₆ lowers its energy.", "The remaining notes are on the crystal's structure and ground state.", "The crystal lies 106 meV per atom above another structure of this formula, one built by analogy with a form of Sr₃WO₆, in space group P1."]}, "run_times": {"this_property": ["r²SCAN relaxation in a fixed cell for the elastic constants, 3 runs (10 atoms, 5×5×5 k-mesh): from 5 s (1 step) to 45 s (6 steps) on 4 vCPUs (Intel Xeon), summing to 90 s."]}}